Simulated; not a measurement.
{"formula": "Tl2MoCl2F4", "space_group": "C2/m", "property": "refractive index and optical absorption", "method": {"name": "r²SCAN+U by independent particles, moved to HSE06's gap, without excitons, local fields, phonons or spin–orbit coupling", "program": "dft", "known_error": "We have no test on magnets, and in our tests on 54 other crystals with direct gaps over 1.2 eV, it missed the refractive index measured below the gap by 3% on average."}, "notes": ["In a magnet one shift for all transitions is crude, and those within an ion's own shell, which colour many such crystals, are missing. With Tl, spin–orbit coupling could lower the edge by anything from almost nothing to about 1.2 eV, and no value from this spectrum is corrected for that. If p, d or f levels of Tl form a band edge, spin–orbit coupling mixes them, which can brighten a weak or forbidden transition, though not one that parity forbids, and can shrink the spread between polarisations.", "Spin–orbit coupling, which is left out, may change the gap and this spectrum.", "The onsets share the error of HSE06's gap. In our one test on a magnet of a 4d or 5d metal HSE06's gap was about 2 eV wider than the measured one, and in 44 magnetic insulators of 3d metals it missed by 0.7 eV on average.", "The remaining notes are on the crystal's structure and ground state.", "The gap in r²SCAN+U may be too narrow, but a U on Mo or W can also open a gap in a crystal that is really a metal.", "r²SCAN+U can choose the wrong magnetic order, or give one to a crystal that really has none."], "caution": "Some of these results are doubtful; see the notes after them.", "structure": {"cell": {"a": 11.736, "b": 6.208, "c": 5.209, "beta": 94.07}, "sites": [["Tl", "4i", 0.3552, 0, 0.3362], ["Mo", "2a", 0, 0, 0], ["Cl", "4i", 0.1869, 0, 0.8158], ["F", "8j", 0.0536, 0.2249, 0.2369]], "relaxed_in": "r²SCAN+U (U = 2.7 eV on Mo)", "starting_structure": "a calculated one, made by putting other elements into a structure from the Materials Project or the Crystallography Open Database and relaxing it with the learned potential PET-OMat"}, "values": {"refractive_index_at_long_wavelengths": 1.91, "electronic_permittivity": 3.64, "refractive_index_at_589_nm": 1.96, "refractive_index_at_589_nm_by_polarisation": {"at 27° from c": 1.92, "along b": 1.96, "at 23° from a": 2.01}, "birefringence_at_long_wavelengths": 0.079, "birefringence_at_589_nm": 0.089, "abbe_number": null, "onset_of_direct_absorption_at_1_per_μm_eV": 4.11, "onset_above_band_gap_eV": 1.65, "onset_of_direct_absorption_at_10_per_μm_eV": 4.94, "direct_absorption_at_589_nm_per_μm": 0, "efficiency_of_an_ideal_solar_cell_0.5_μm_thick_by_direct_absorption_percent": 2.1}, "ground_state": {"method": "r²SCAN+U", "program": "dft", "energy_above_hull_meV_per_atom": 0, "magnetic_order": "antiferromagnetic", "kind_of_order_is_decided_in_this_method": false}, "notes_on_the_results": {"notes": ["Every transition is moved up by 0.35 eV, which makes the least direct gap 2.55 eV, as in HSE06. The band gap in HSE06 is 2.46 eV, and without phonons nothing is absorbed between the two.", "The transition across r²SCAN+U's least direct gap is forbidden or nearly so: its Kane energy 2|p|²/m is under 0.01 eV. The first transition at that point whose mean Kane energy is 1 eV or more lies 2.88 eV higher.", "Direct absorption that is under 1 per μm, but can still matter in a thick piece, begins at the least direct gap of 2.55 eV.", "Some polarisation reaches 1 per μm at 3.30 eV, but from 3.54 to 4.08 eV none does, and only at 4.16 eV do they all. The first polarisation lies along b and the last at 14° from c, 90° apart. In between, the strongest absorption falls back to 0.51 per μm, at 3.88 eV.", "Up to 10 eV, the mean ε₂, smoothed by 0.1 eV, has a peak of 6.2 at 6.4 eV.", "The mean index rises by 0.0491 from 656 to 486 nm, for an Abbe number of 19.6, which doesn't count, since the crystal absorbs at or near those wavelengths.", "Sunlight (AM1.5G) offers 6.7 mA/cm² above the band gap of 2.46 eV, of which a film 500 nm thick on a mirror, with no reflection at its front, absorbs 1.1 by direct transitions. With only the radiative loss of a perfect absorber with that gap, a film's efficiency would be 2.1%.", "A weaker band lies below the main absorption, and the onset at 1 per μm may be either's.", "The remaining notes are on the crystal's structure and ground state.", "The magnetic order is undecided, since the lowest states are too close to rank with confidence.", "The gap depends on the order: in r²SCAN+U and on the same k-points, another state, with a net moment of 2.0 μB per formula unit, has a gap that is 0.09 eV narrower."]}, "run_times": {"this_property": ["HSE06 single point with band energies, 2 runs (18 atoms, 24 k-points, bands at 4 k-points, spin-polarised): 34 to 35 s each on 16 vCPUs (AMD EPYC).", "PBEsol+U single point, 2 runs (18 atoms, 8 k-points, spin-polarised): 7 to 11 s each on 4 vCPUs.", "PBEsol+U search for the lowest filling of the orbitals (18 atoms, 8 k-points, spin-polarised, light settings): 91 s on 4 vCPUs (Intel Xeon).", "r²SCAN+U single point with independent-particle optics (18 atoms, 96 k-points, 164 bands, k·p interpolation between the k-points, spin-polarised): 2.3 min on 16 vCPUs (Intel Xeon).", "r²SCAN+U single point with independent-particle optics (18 atoms, 96 k-points, 1 k-point for the optics, 40 empty bands, spin-polarised): 30 s on 16 vCPUs (AMD EPYC).", "Together these used 71 vCPU-minutes."]}}